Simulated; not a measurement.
{"formula": "Ba5Bi4", "space_group": "Cmce", "property": "orbital make-up of the electronic states", "method": {"name": "r²SCAN+rVV10, with Löwdin's projections of the states", "program": "our DFT code", "known_error": "In our tests on 61 crystals, our DFT code and VASP agreed within 0.05 eV on a centre and 1 point on a share nine times in ten, but another choice of orbitals often changes a share by 10 to 60% of itself, and typically moves a centre by 0.1 eV, or by 0.3 for an early metal's d and 0.7 for a metal's p."}, "notes": ["Our DFT code projects the states on free atoms' orbitals, made orthogonal by Löwdin's method, and our own script averages over energy, so counts and shares are approximate.", "A shell's centre is the mean energy of the middle 80% of its filled states, over all its element's atoms, and its marks are the means around their 10% and 90% points. Its count includes its share of the bonds, so a formally empty shell has one too.", "Energies are from the valence-band top, and states are counted down to −17 eV. A shell may have gaps between its marks, so its centre is a mean and needn't be a level. Weight in a distant band can pull a mark far out, and the centre too.", "The shares of the highest filled and the lowest empty state are means over any states that are degenerate with them. Those within 0.3 eV can differ, since a flatter band nearby can outweigh that state.", "The rest of the states lies in shells that aren't named, such as most elements' outer s, or in no orbital, as between the atoms. Most metals' empty p shells aren't projected on, so their neighbours' counts and shares take in part of that weight.", "The empty d shell of Ba is projected on for the shares, and not for the counts.", "The d shell of Ba is wide enough to take in part of the neighbours' states, so its weight in the filled states can be too high.", "These states are calculated without spin–orbit coupling, which would split Ba 5p and Bi 6p, and could mix or swap the make-up of the band edges.", "The remaining notes are on the crystal's structure and ground state.", "The ground state's two gaps alone don't show whether spin–orbit coupling has inverted the bands.", "Without spin–orbit coupling, the gap in r²SCAN+rVV10 of a compound of Pb, Bi or Po can be far wider than the real one, as it is in PbTe and Bi₂Te₃.", "With spin–orbit coupling a gap in r²SCAN+rVV10 is usually too narrow, unless the bands are inverted, so it needn't be nearer the real one than the gap without."], "values": {"filled_shells": {"Ba 5p": {"electrons_per_atom": 6.0, "centre_eV": -13.91, "lower_mark_eV": -14.2, "upper_mark_eV": -13.7}, "Bi 6s": {"electrons_per_atom": 1.8, "centre_eV": -10.0, "lower_mark_eV": -11.5, "upper_mark_eV": -9.5}, "Bi 6p": {"electrons_per_atom": 4.7, "centre_eV": -1.45, "lower_mark_eV": -3.0, "upper_mark_eV": -0.6}}, "shares_within_0.3_eV_of_the_valence_band_top_percent": {"Bi 6p": 75, "Ba 5d": 20, "the rest": 5}, "shares_within_0.3_eV_of_the_conduction_band_bottom_percent": {"Ba 5d": 44, "Bi 6p": 43, "Bi 6s": 5, "the rest": 8}, "shares_of_the_highest_filled_state_percent": {"Bi 6p": 84, "Ba 5d": 9, "the rest": 7}, "shares_of_the_lowest_empty_state_percent": {"Bi 6p": 42, "Ba 5d": 39, "Bi 6s": 7, "the rest": 13}}, "structure": {"cell": {"a": 18.035, "b": 9.2, "c": 9.244}, "sites": [["Ba", "4a", 0, 0, 0], ["Ba", "16g", 0.146, 0.1689, 0.335], ["Bi", "8d", 0.199, 0, 0], ["Bi", "8f", 0, 0.1175, 0.6176]], "relaxed_in": "r²SCAN+rVV10", "starting_structure": "a calculated one from the Open Quantum Materials Database"}, "ground_state": {"method": "r²SCAN+rVV10", "program": "our DFT code", "energy_above_hull_meV_per_atom": 0, "magnetic_order": "none"}, "notes_on_the_results": {"notes": ["The highest energy at which Ba 5p holds most of the states is −13.67 eV, and the next band begins 2.35 eV above that.", "The remaining notes are on the crystal's structure and ground state.", "The crystal's relaxation began in space group P2_1/c with 18 atoms in the primitive cell, and ended within 0.03 Å of the higher symmetry of space group Cmce."]}, "run_times": {"this_property": ["Our DFT code, r²SCAN+rVV10 single point with density of states, 2 runs (18 atoms, 4×4×4 k-mesh, 252-point k-mesh for the density of states): 61 to 64 s each on 16 vCPUs (AMD EPYC).", "Of these, the runs added for the analysis of the shells (methods run: r²SCAN+rVV10) used 16 vCPU-minutes.", "Of these, the runs added for the analysis of the band edges (methods run: r²SCAN+rVV10) used 17 vCPU-minutes.", "A calculation may also rest on runs that weren't added for it."]}}